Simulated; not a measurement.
{"formula": "Na2SrV4O12", "space_group": "P4/nbm", "property": "Bader charges", "method": {"name": "r²SCAN, with Bader's analysis of the density", "program": "our DFT code", "known_error": "In our tests on over 100 crystals, our DFT code's and VASP's mean charges of an element differed by 0.01 e in the median, and by about 0.3 e at most, in perchlorates, where our DFT code's match a calculation with all the electrons."}, "notes": ["Sites are numbered by element in the order of the structure's list, and are given only where an element's atoms differ by 0.05 e or more.", "A Bader charge is not an oxidation state: in a salt it's usually smaller, and in an alloy it also counts how the atoms share the space.", "Our own script averages the atoms' charges, and gives any maximum of the density on a bond between two like atoms of a non-metal or metalloid to those atoms.", "The remaining notes are on the crystal's structure and ground state.", "In a chromate or an alkali metal's vanadate, the gap in r²SCAN can be too wide, as four were by 15 to 23% in our tests."], "structure": {"origin_choice": 2, "cell": {"a": 10.561, "c": 4.97}, "sites": [["Na", "4e", 0, 0, 0], ["Sr", "2a", 0.25, 0.25, 0], ["V", "8l", 0.5332, 0.25, 0.5], ["O", "8m", 0.1326, 0.8674, 0.3451], ["O", "16n", 0.0529, 0.1818, 0.2651]], "relaxed_in": "r²SCAN", "starting_structure": "a measured one from the Crystallography Open Database"}, "values": {"mean_charges_e": {"Na": 0.9, "Sr": 1.7, "V": 2.26, "O": -1.05}, "charges_of_unlike_sites_e": {"O1": -1.11, "O2": -1.01}, "mean_basin_volumes_Å3": {"Na": 8.9, "Sr": 16.3, "V": 7.6, "O": 17.4}}, "ground_state": {"method": "r²SCAN", "program": "our DFT code", "energy_above_hull_meV_per_atom": 0, "magnetic_order": "none"}, "run_times": {"this_property": ["Our DFT code, r²SCAN single point with Bader charges (38 atoms, 72 k-points): 13 s on 16 vCPUs (AMD EPYC)."]}}